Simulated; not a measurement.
{"formula": "Ca3Ga2O6", "space_group": "I4/mmm", "property": "Seebeck coefficient against doping and temperature", "of": {"carriers": "holes"}, "method": {"name": "Boltzmann equation at a constant relaxation time, on r²SCAN's bands with spin–orbit coupling", "program": "The DFT code and BoltzTraP2 26.3.1", "known_error": "In our only tests with gaps over 1 eV in r²SCAN, on three oxides and TiCoSb, whose gaps reach 2.2 eV, it fell short of all 14 measured coefficients, typically by a third. Our checks add no k-points between the lines that a note describes, so a value can occasionally be off by several times what they show, above all where many bands cross near an edge, as in a supercell."}, "notes": ["Each mass is that of one parabolic band with as many holes and the same conductivity or Seebeck coefficient.", "While one sign of carrier conducts, the coefficient depends on how the relaxation time changes with energy, and not on its length. The second set of values has scattering in proportion to the density of states, which in doped crystals missed measurements by more, nearly always falling short, and sometimes had the wrong sign.", "Doping only moves the Fermi level in the static crystal's bands, which is crude at 10²¹ per cm³. Phonon drag and polarons are left out, and whether the crystal can be so doped or so heated isn't calculated.", "The remaining notes are on the crystal's structure and ground state.", "The gap in r²SCAN is typically 20 to 30% too narrow, by our tests."], "caution": "Some of these results are doubtful; see the notes after them.", "values": {"net_doping_per_cm3": [1e+18, 1e+19, 1e+20, 1e+21], "seebeck_coefficient_microvolt_per_K": {"300 K": [553, 354, 159, 50], "600 K": [627, 429, 235, 99], "900 K": [691, 493, 299, 146]}, "seebeck_coefficient_with_scattering_by_density_of_states_microvolt_per_K": {"300 K": [543, 344, 147, -10], "600 K": [595, 396, 198, 25], "900 K": [632, 434, 236, 63]}, "seebeck_coefficient_by_axis_microvolt_per_K": {"a": {"300 K": [553, 354, 159, 50], "600 K": [627, 429, 235, 99], "900 K": [691, 493, 299, 146]}, "c": {"300 K": [null, null, null, null], "600 K": [null, null, null, null], "900 K": [null, null, null, null]}}, "conductivity_over_relaxation_time_1e18_per_ohm_m_s": {"300 K": [0.024, 0.24, 2.3, 18], "600 K": [0.022, 0.22, 2.1, 17], "900 K": [0.02, 0.2, 1.9, 17]}, "conductivity_over_relaxation_time_by_axis_1e18_per_ohm_m_s": {"a": {"300 K": [0.036, 0.36, 3.5, 27], "600 K": [0.033, 0.32, 3.2, 26], "900 K": [0.03, 0.3, 2.9, 25]}, "c": {"300 K": [null, null, null, null], "600 K": [null, null, null, null], "900 K": [null, null, null, null]}}, "fermi_level_below_the_valence_band_top_eV": {"300 K": [-0.11, -0.05, 0.02, 0.22], "600 K": [-0.27, -0.15, -0.02, 0.2], "900 K": [-0.45, -0.27, -0.08, 0.17]}, "conductivity_mass_in_electron_masses": {"300 K": [1.2, 1.2, 1.2, 1.6], "600 K": [1.3, 1.3, 1.3, 1.6], "900 K": [1.4, 1.4, 1.5, 1.7]}, "seebeck_mass_in_electron_masses": {"300 K": [1.6, 1.6, 1.4, 1.7], "600 K": [1.4, 1.4, 1.4, 1.8], "900 K": [1.5, 1.5, 1.6, 2.0]}, "highest_power_factor_over_relaxation_time_1e10_W_per_m_K2_s": {"300 K": 5.9, "600 K": 17, "900 K": 36}, "doping_at_that_power_factor_per_cm3": {"300 K": 9e+19, "600 K": 1e+21, "900 K": 1e+21}, "seebeck_coefficient_at_that_power_factor_microvolt_per_K": {"300 K": 168, "600 K": 99, "900 K": 146}, "with_a_coefficient_of_at_least_100_microvolt_per_K": {"highest_power_factor_over_relaxation_time_1e10_W_per_m_K2_s": {"600 K": 17}, "doping_at_that_power_factor_per_cm3": {"600 K": 9e+20}, "seebeck_coefficient_at_that_power_factor_microvolt_per_K": {"600 K": 101}}, "gap_of_these_bands_eV": 2.24}, "structure": {"cell": {"a": 3.766, "c": 18.958}, "sites": [["Ca", "2a", 0, 0, 0], ["Ca", "4e", 0, 0, 0.1821], ["Ga", "4e", 0, 0, 0.3977], ["O", "4e", 0, 0, 0.2999], ["O", "8g", 0, 0.5, 0.0818]], "relaxed_in": "r²SCAN", "starting_structure": "a calculated one from the Open Quantum Materials Database"}, "ground_state": {"method": "r²SCAN", "program": "dft", "energy_above_hull_meV_per_atom": 68, "magnetic_order": "none"}, "notes_on_the_results": {"notes": ["The bands have a gap of 2.24 eV, against a gap of 2.24 eV without spin–orbit coupling.", "Within 0.3 eV of their top, the valence bands have maxima at the zone-boundary point k = (0.5, 0.5, 0) (one valley) and at the zone-boundary point k = (0.5, 0.5, 0.5) (one valley, 0.21 eV lower). Here k is in the reciprocal axes of the conventional cell. Valleys with a barrier of under 15 meV between them count as one. Where two bands cross, the interpolation can make the crossing look like a valley.", "The sums count the calculated bands' states within 1.2 eV of the band edges, with BoltzTraP2's limit on the Fermi function's argument (fd._FD_XMAX) set to 60. For the second set, our script finds the mean squared velocity at each energy in bins of 0.005 meV, on up to eight randomly shifted k-meshes.", "BoltzTraP2 interpolated the bands from 395 k-points that symmetry leaves distinct, and misses further points near the edges by about 1 meV. The crystal's lattice planes lie up to 9.5 Å apart, so each k-point near a band edge was put on a line of 16 across the zone, at right angles to those planes. As a check, the sums were repeated with lines of half as many, and with a Fourier series that is smoother from one line to the next, each time with other random shifts. That changes the given tables of Seebeck coefficients and conductivities by 5% or less, with a coefficient's size taken as at least 86 μV/K and at most 500. Any that it changes by over 5%, or doesn't give, is null, as is an axis's coefficient wherever its conductivity is. So is any mass or power factor that rests on one, or itself changes by over 10%, or whose best doping isn't settled.", "The values without an axis are for grains of all orientations side by side. It can conduct under 5% as well along c as it does at best, so the coefficient there is of little use.", "The highest power factor is sought among the dopings of 10¹⁷ to 10²¹ per cm³ that give the coefficient the carriers' own sign, and leave the Fermi level within 0.5 eV of the gap. At 600 and 900 K it is still rising at one of those limits. At 600 K its coefficient is under 100 μV/K in size, so the carriers' own conduction of heat would leave a poor thermoelectric."]}, "run_times": {"this_property": ["r²SCAN+SOC single point with band energies, 3 runs (11 atoms, 72 k-points): from 8 s (bands at 27 k-points) to 17 s (bands at 98 k-points) on 16 vCPUs (AMD EPYC), summing to 36 s.", "r²SCAN+SOC single point with band energies, 2 runs (11 atoms, 72 k-points, bands at 138 k-points): 84 s to 1.7 min each on 4 vCPUs (Intel Xeon).", "BoltzTraP2, band interpolation and Boltzmann transport, 3 runs (11 atoms, 7 bands): from 16 s (224 irreducible k-points) to 20 s (395 irreducible k-points) on 4 vCPUs (Intel Xeon), summing to 53 s.", "BoltzTraP2, band interpolation and search for valleys (11 atoms, 7 bands, 125 irreducible k-points): 3 s on 4 vCPUs (AMD EPYC).", "Together these used 26 vCPU-minutes."]}}